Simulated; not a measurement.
{"formula": "NaCa2Si3O8(OH)", "space_group": "P-1", "property": "Bader charges", "method": {"name": "r²SCAN, with Bader's analysis of the density", "program": "our DFT code", "known_error": "In our tests on over 100 crystals, our DFT code's and VASP's mean charges of an element differed by 0.01 e in the median, and by about 0.3 e at most, in perchlorates, where our DFT code's match a calculation with all the electrons."}, "notes": ["Sites are numbered by element in the order of the structure's list, and are given only where an element's atoms differ by 0.05 e or more.", "A Bader charge is not an oxidation state: in a salt it's usually smaller, and in an alloy it also counts how the atoms share the space.", "Our own script averages the atoms' charges, and gives any maximum of the density on a bond between two like atoms of a non-metal or metalloid to those atoms.", "The remaining notes are on the crystal's structure and ground state.", "The gap in r²SCAN is typically 20 to 30% too narrow, by our tests."], "values": {"mean_charges_e": {"Na": 0.89, "Ca": 1.63, "H": 0.65, "Si": 3.32, "O": -1.64}, "charges_of_unlike_sites_e": {"O1": -1.54, "O2": -1.6, "O3": -1.7, "O4": -1.71, "O5": -1.71, "O6": -1.63, "O7": -1.63, "O8": -1.62, "O9": -1.63}, "mean_basin_volumes_Å3": {"Na": 8.2, "Ca": 11.9, "H": 1.2, "Si": 2.8, "O": 16.6}}, "structure": {"cell": {"a": 7.027, "b": 7.033, "c": 7.971, "alpha": 102.44, "beta": 95.27, "gamma": 90.71}, "sites": [["Na", "2i", 0.1579, 0.2444, 0.4459], ["Ca", "2i", 0.3572, 0.9049, 0.1441], ["Ca", "2i", 0.3588, 0.4159, 0.1528], ["H", "2i", 0.032, 0.1354, 0.1639], ["Si", "2i", 0.1536, 0.5466, 0.784], ["Si", "2i", 0.1637, 0.0989, 0.7797], ["Si", "2i", 0.3552, 0.7645, 0.5486], ["O", "2i", 0.0405, 0.9946, 0.1858], ["O", "2i", 0.0431, 0.3464, 0.1808], ["O", "2i", 0.1137, 0.3085, 0.7346], ["O", "2i", 0.2256, 0.5895, 0.6022], ["O", "2i", 0.2263, 0.9644, 0.5986], ["O", "2i", 0.3224, 0.6038, 0.9388], ["O", "2i", 0.3267, 0.1125, 0.936], ["O", "2i", 0.3746, 0.7132, 0.3458], ["O", "2i", 0.4461, 0.2028, 0.3296]], "relaxed_in": "r²SCAN", "starting_structure": "a measured one from the Crystallography Open Database"}, "ground_state": {"method": "r²SCAN", "program": "our DFT code", "energy_above_hull_meV_per_atom": 0, "magnetic_order": "none"}, "run_times": {"this_property": ["Our DFT code, r²SCAN single point with Bader charges (32 atoms, 120 k-points): 31 s on 16 vCPUs (AMD EPYC)."]}}